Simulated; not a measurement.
{"formula": "YCoAl5", "space_group": "P4/mmm", "property": "relaxed structure and formation energy", "method": {"name": "r²SCAN", "program": "dft", "known_error": "On alloys and other crystals with few anions or none in our tests, it missed measured formation enthalpies by 0.05 eV per atom and volumes by 1.5% on average. Its competing phases and elements may have used any of our builds. Put on one zero, their energies agreed within 0.13 meV per atom in nine of ten, but about one magnetic run in fifty ended in another state."}, "notes": ["A learned potential took the relaxation's first steps, and DFT finished it. No distortion of lower symmetry was looked for, except any that an order of spins or orbitals brings, so the crystal may be unstable against one.", "The hull is built from a list of measured and predicted phases of these elements, in the same method. Most of those were relaxed by a learned potential and then loosely by DFT, which in a few left the potential's cell as it was.", "In our tests the cohesive energies of 22 transition metals missed by 0.4 eV per atom on average, and a compound carries its elements' errors in proportion.", "The states at the Fermi level are averaged over about 0.1 eV.", "A label such as Al1 counts that element's sites, in the structure's order.", "The formation energy is relative to hcp Y (ferromagnetic in r²SCAN, unlike the real metal; the moments lower that metal by about 40 meV per Y atom), ferromagnetic fcc Co (lower in r²SCAN than its usual form) and fcc Al.", "Our list of phases has no other structure of this formula, so none was compared.", "r²SCAN puts the magnetic metals Cr, Fe and Co too low in energy beside many of their compounds, so one that has been made can seem unstable, most of all where that element is among its competing phases. In our tests, the formation energies of CoSb, Co₂P, Zr₂Co, HfCo₂, FeGe, FeSi and Cr₃Si lay about 0.1 to 0.2 eV per atom above measured ones, but those of Pt's alloys with Cr or Fe (CrPt₃, FePt, FePt₃ and Fe₃Pt) lay about as far below."], "values": {"formation_energy_eV_per_atom": -0.451, "energy_above_hull_meV_per_atom": 12, "cohesive_energy_eV_per_atom": 4.28, "band_gap_eV": 0.0, "states_at_fermi_level_per_eV_per_atom": 0.26, "unenhanced_sommerfeld_coefficient_mJ_per_K2_per_mol_of_atoms": 0.6, "density_g_per_cm3": 3.93, "volume_Å3_per_atom": 17.06, "magnetic_order": "none", "dimensions_of_bonding": 3, "is_polar": false, "nearest_neighbours_Å": {"Co–Al": 2.45, "Y–Al": 2.96}, "neighbours": {"Y": "12 Al (4 at 2.96 and 8 at 2.99 Å)", "Co": "8 Al at 2.45 Å [cube]", "Al1": "4 Y at 2.96 Å and 8 Al at 2.99 Å [cuboctahedron]", "Al2": "2 Co at 2.45 Å, 7 Al (1 at 2.56, 4 at 2.96 and 2 at 2.99 Å) and 2 Y at 2.99 Å"}, "shortest_distances_of_other_pairs_Å": {"Y–Co": 3.42}, "lowest_mixture_of_other_formulas": [{"formula": "YAl3", "space_group": "P6_3/mmc", "share_of_atoms": 0.444, "formation_energy_eV_per_atom": -0.468, "structure_is_from": "the Materials Project"}, {"formula": "Co2Al5", "space_group": "P6_3/mmc", "share_of_atoms": 0.333, "formation_energy_eV_per_atom": -0.408, "structure_is_from": "the Materials Project"}, {"formula": "Y2Co3Al9", "space_group": "Cmcm", "share_of_atoms": 0.222, "formation_energy_eV_per_atom": -0.534, "structure_is_from": "the Materials Project"}], "energy_above_that_mixture_meV_per_atom": 12}, "structure": {"cell": {"a": 4.18, "c": 6.837}, "sites": [["Y", "1a", 0, 0, 0], ["Co", "1b", 0, 0, 0.5], ["Al", "1c", 0.5, 0.5, 0], ["Al", "4i", 0, 0.5, 0.3127]], "relaxed_in": "r²SCAN", "before_relaxation": {"source": "a calculated one from the Alexandria database", "space_group": "P4/mmm", "cell": {"a": 4.199, "c": 6.87}, "sites": [["Y", "1a", 0, 0, 0], ["Co", "1b", 0, 0, 0.5], ["Al", "1c", 0.5, 0.5, 0], ["Al", "4i", 0, 0.5, 0.3113]]}}, "notes_on_the_results": {"notes": ["The relaxed crystal is itself among the listed phases, one built by analogy with a form of YCoGa₅.", "No lower state came from starting with parallel or opposed spins."]}, "run_times": {"relaxation_and_ground_state": ["The learned potential PET-OMat, first guess at the structure, which DFT may not use (7 atoms): 7 s on 4 vCPUs (AMD EPYC).", "r²SCAN single point, 10 runs: from 4 s (7 atoms, 288 k-points, light settings) to 20 s (14 atoms, 144 k-points, spin-polarised, light settings) on 4 vCPUs (AMD EPYC), summing to 1.8 min.", "r²SCAN relaxation (7 atoms, 384 k-points, 5 steps): 10 s on 4 vCPUs (AMD EPYC).", "r²SCAN single point with band energies (7 atoms, 384 k-points, bands at 186 k-points): 9 s on 4 vCPUs (AMD EPYC).", "Together these used 8.8 vCPU-minutes."]}}